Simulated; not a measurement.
{"material": "Mo₃Si on InP(110)", "family": "semiconductors under one contact", "design": {"semiconductor": "InP", "face": "(110)", "contact": "Mo3Si"}, "name": "Mo₃Si on InP(110)", "semiconductor": "InP", "semiconductor_face": "(110)", "contact": "Mo3Si", "contact_structure": "A15", "contact_space_group": "Pm-3n", "spin": "none, so any magnetic order is left out", "terminating_element": null, "segregated_element": null, "method": "Periodic cells of alternating semiconductor and contact, each with two interfaces and its own orientation of the contact, which takes the strain. The learned potential PET-MAD chose each cell's endings and arrangement. Our DFT code then relaxed all but the semiconductor's middle in r²SCAN (PAW, 480 eV). A barrier joins r²SCAN's Fermi level to the bulk's HSE06 band edges through the electrostatic potential in that middle, with spin–orbit coupling in the valence edge. It and the interface energy are means of the cell's two interfaces. The interface energy is against the bulk semiconductor and the strained contact, whose strain energy is the learned potential's, at the chemical potentials given, which are in the middle of any range that is left free, and against the pure element for any added atoms. That with no reservoir has each cell at the potentials that favour it least, of those that the two crystals allow. A relaxation has settled once its forces are under 0.12 eV/Å and the next step promises under 0.03 eV, or once they are under 0.35 eV/Å and two steps have gained under 0.03 eV.", "check_against_measurements": {"summary": "The calculated electron barriers were compared with 84 published values, for cleanly laid metals and a few silicides on 16 semiconductors, and their difference between two semiconductors under one contact was 0.42 eV off (root mean square), or 0.38 eV without two partly finished cases. Diamond, SiC, GaN and ZnO were then set aside, as their barriers had been 0.6 to 1.2 eV off in separate checks of changing the contact, and on the other eleven it was 0.30 eV off, against 0.58 eV for predicting none, with barriers that were 0.16 eV too low on average, and nearly 0.4 eV on ZnS, ZnTe and CdTe. The difference between two contacts on one III–V crystal was worse than predicting none, and so was that between two nitrides or other such compounds on Si or Ge. On Ge, counting a later comparison, six of the seven contacts that were calculated under 0.35 eV measure 0.49 to 0.60. The ordered alloys, InAs, GaSb, AlSb, AlP, BP, BAs, BeTe, CdSe, the polar faces of CdS, compound contacts on any of these but Si and Ge, hole barriers, interface energies and the effect of changing the face are unchecked.", "properties": {"electron barrier": {"bar": "missed, with an error in a change of 0.42 eV, against a bar of 0.40 and 1.50 for predicting no change, once two partly finished cases are counted", "least_change_taken_as_resolved": "0.45 eV"}}, "failed": {"a barrier's change between two contacts on one III–V crystal": "an error in a change of 0.22 eV, against a bar of 0.40 and 0.17 for predicting no change", "a barrier's change between two nitrides or other such compounds on Si or Ge": "an error in a change of 0.36 eV, against a bar of 0.40 and 0.26 for predicting no change"}}, "notes": ["every interface is clean and at 0 K; the search lets the outer 3 to 4 Å of each crystal mix, which for a reactive metal can take up most or all of the contact, as that may be only 11 Å thick", "the search is short and can miss the lowest arrangement, and the barriers have no image lowering or band bending", "the k-mesh is shifted to leave out the zone's centre, so states at a band's very edge aren't sampled; a negative barrier means that the Fermi level lies in the band, and its size is rough", "VASP supplied the band edges' small steps from the k-mesh to the true extrema, and the spin–orbit shift"], "caution": "Some of these results are doubtful; see the notes after them.", "electron_barrier_eV": 0.22, "hole_barrier_eV": 1.11, "hse06_band_gap_eV": 1.34, "interface_energy_J_per_m2": 1.46, "interface_energy_with_no_reservoir_J_per_m2": 1.63, "values_are": "means over the cells", "cells_without_a_result": 0, "barrier_standard_error_eV": 0.1, "barrier_standard_error_is": "from the 0.14 eV by which such a contact's cells usually scatter", "chemical_potentials_against_the_elements_eV": {"In": -0.38, "P": -0.38, "Mo": -0.22, "Si": -0.66}, "cells": [{"contact_face": "(110)", "contact_strains_percent": [-1.3, -1.3], "area_angstrom2": 98.6, "formula": "In48Mo74P50Si24", "electron_barrier_eV": 0.26, "hole_barrier_eV": 1.08, "interface_energy_J_per_m2": 1.54, "k_mesh": [4, 2, 1], "largest_force_eV_per_angstrom": 0.102, "relaxation_settled": true, "thickest_mixed_layer_angstrom": 0.2, "contact_atoms": 98, "contact_atoms_over_3.6_angstrom_from_the_semiconductors": 64, "structure_from_the_learned_potential": {"lattice_angstrom": [[8.349, 0.0, 0.0], [0.0, 11.807, 0.0], [-0.852, 1.238, 39.809]], "species": ["Mo", "Mo", "Mo", "Mo", "Mo", "Mo", "Si", "Si", "Si", "Si", "Si", "Si", "Mo", "Mo", "Mo", "Mo", "Mo", "Mo", "Mo", "Mo", "Mo", "Mo", "P", "P", "In", "In", "P", "In", "P", "P", "In", "In", "In", "P", "P", "P", "In", "In", "P", "P", "P", "In", "In", "P", "In", "In", "P", "In", "In", "In", "In", "P", "P", "P", "P", "In", "In", "In", "In", "P", "P", "P", "P", "In", "In", "In", "In", "P", "P", "P", "P", "In", "In", "In", "In", "P", "P", "P", "P", "In", "In", "In", "In", "P", "P", "P", "P", "In", "In", "In", "In", "P", "P", "P", "P", "P", "In", "P", "In", "In", "In", "P", "P", "P", "In", "In", "P", "P", "P", "In", "In", "P", "In", "P", "In", "In", "P", "In", "P", "Mo", "Mo", "Mo", "Mo", "P", "Mo", "Mo", "Mo", "Mo", "Mo", "Mo", "Si", "Si", "Si", "Si", "Si", "Si", "Mo", "Mo", "Mo", "Mo", "Mo", "Mo", "Mo", "Mo", "Mo", "Mo", "Mo", "Mo", "Mo", "Mo", "Mo", "Mo", "Mo", "Mo", "Si", "Si", "Si", "Si", "Si", "Si", "Mo", "Mo", "Mo", "Mo", "Mo", "Mo", "Mo", "Mo", "Mo", "Mo", "Mo", "Mo", "Mo", "Mo", "Mo", "Mo", "Mo", "Mo", "Si", "Si", "Si", "Si", "Si", "Si", "Mo", "Mo", "Mo", "Mo", "Mo", "Mo", "Mo", "Mo", "Mo", "Mo", "Mo", "Mo"], "cartesian_positions_angstrom": [[6.674, 2.749, -15.511], [3.988, 9.727, -15.537], [6.742, 5.759, -15.507], [1.153, 10.65, -15.518], [3.896, 6.744, -15.519], [1.204, 1.868, -15.488], [6.024, 8.186, -14.799], [1.839, 8.218, -14.791], [3.23, 0.36, -14.726], [4.632, 4.302, -14.668], [7.441, 0.317, -14.666], [0.431, 4.285, -14.627], [5.413, 10.701, -13.789], [5.217, 1.711, -13.742], [2.326, 5.867, -13.701], [8.092, 9.498, -13.688], [2.608, 2.96, -13.666], [8.104, 6.821, -13.565], [2.489, 10.148, -13.194], [3.942, 8.154, -13.129], [6.638, 4.261, -13.088], [8.288, 2.175, -13.066], [6.201, 8.679, -12.295], [1.573, 8.035, -12.148], [4.192, 5.264, -11.706], [8.37, 11.518, -11.689], [6.323, 2.233, -11.651], [0.84, 4.654, -11.655], [1.997, 1.689, -11.607], [6.777, 6.142, -11.611], [4.172, 0.124, -11.517], [1.941, 8.869, -9.593], [6.209, 8.913, -9.579], [4.08, 10.377, -9.458], [8.269, 10.428, -9.387], [4.176, 4.394, -9.291], [6.325, 3.052, -9.236], [2.196, 2.783, -9.227], [0.179, 4.334, -9.2], [6.261, 7.438, -7.419], [2.101, 7.47, -7.405], [4.2, 11.731, -7.304], [4.169, 5.961, -7.293], [6.251, 1.443, -7.28], [0.031, 5.988, -7.282], [8.331, 11.802, -7.269], [2.12, 1.349, -7.19], [2.087, 2.952, -5.218], [2.087, 8.855, -5.218], [6.262, 2.952, -5.218], [6.262, 8.855, -5.218], [0.0, 10.331, -5.218], [0.0, 4.428, -5.218], [4.174, 10.331, -5.218], [4.174, 4.428, -5.218], [4.174, 5.904, -3.131], [4.174, 0.0, -3.131], [0.0, 5.904, -3.131], [0.0, 0.0, -3.131], [2.087, 1.476, -3.131], [2.087, 7.38, -3.131], [6.262, 1.476, -3.131], [6.262, 7.38, -3.131], [6.262, 8.855, -1.044], [6.262, 2.952, -1.044], [2.087, 8.855, -1.044], [2.087, 2.952, -1.044], [4.174, 4.428, -1.044], [4.174, 10.331, -1.044], [0.0, 4.428, -1.044], [0.0, 10.331, -1.044], [0.0, 0.0, 1.044], [0.0, 5.904, 1.044], [4.174, 0.0, 1.044], [4.174, 5.904, 1.044], [6.262, 7.38, 1.044], [6.262, 1.476, 1.044], [2.087, 7.38, 1.044], [2.087, 1.476, 1.044], [2.087, 2.952, 3.131], [2.087, 8.855, 3.131], [6.262, 2.952, 3.131], [6.262, 8.855, 3.131], [0.0, 10.331, 3.131], [0.0, 4.428, 3.131], [4.174, 10.331, 3.131], [4.174, 4.428, 3.131], [4.174, 5.904, 5.218], [4.174, 0.0, 5.218], [0.0, 5.904, 5.218], [0.0, 0.0, 5.218], [2.087, 1.476, 5.218], [2.087, 7.38, 5.218], [6.262, 1.476, 5.218], [6.262, 7.38, 5.218], [8.323, 4.306, 7.201], [6.242, 8.956, 7.258], [4.216, 4.334, 7.262], [2.074, 8.939, 7.278], [2.091, 2.922, 7.294], [6.276, 2.84, 7.332], [8.343, 10.399, 7.356], [4.152, 10.44, 7.451], [1.975, 7.191, 9.117], [4.166, 5.945, 9.198], [8.222, 5.771, 9.219], [6.276, 7.396, 9.242], [6.392, 1.467, 9.489], [2.064, 1.633, 9.484], [0.158, 11.716, 9.57], [4.18, 0.164, 9.605], [0.948, 10.117, 11.602], [1.863, 7.454, 11.62], [8.082, 4.848, 11.648], [6.087, 2.838, 11.665], [6.706, 8.153, 11.673], [4.142, 5.321, 11.672], [1.672, 3.014, 11.694], [4.157, 11.662, 12.258], [3.078, 9.557, 13.072], [6.076, 5.306, 13.098], [4.417, 7.356, 13.122], [1.723, 11.781, 13.164], [8.107, 1.434, 13.295], [0.186, 8.968, 13.672], [2.923, 4.848, 13.706], [0.393, 6.088, 13.719], [5.803, 10.059, 13.737], [3.328, 2.026, 13.806], [5.773, 0.942, 13.856], [6.578, 7.451, 14.626], [2.372, 7.509, 14.696], [7.918, 11.352, 14.732], [5.226, 3.544, 14.753], [0.991, 3.607, 14.813], [3.749, 11.399, 14.845], [4.422, 5.961, 15.517], [1.642, 9.933, 15.533], [4.513, 8.971, 15.536], [1.727, 1.158, 15.57], [7.315, 5.06, 15.566], [7.272, 2.062, 15.606], [7.233, 9.426, 16.402], [1.716, 5.543, 16.44], [4.482, 1.584, 16.472], [0.304, 7.49, 16.431], [3.097, 3.562, 16.427], [5.863, 11.407, 16.473], [3.053, 10.927, 17.314], [5.86, 6.974, 17.263], [0.308, 3.071, 17.334], [0.3, 0.117, 17.299], [3.084, 7.986, 17.29], [5.894, 4.049, 17.316], [5.165, 9.448, 18.179], [7.962, 5.53, 18.181], [2.394, 1.593, 18.187], [0.985, 9.455, 18.168], [3.794, 5.526, 18.179], [6.57, 1.59, 18.193], [7.253, 7.973, 19.024], [1.709, 4.057, 19.06], [4.477, 0.105, 19.053], [7.262, 10.928, 19.039], [1.694, 7.0, 19.042], [4.486, 3.068, 19.056], [4.474, 7.485, 19.915], [7.269, 3.556, 19.94], [1.692, 11.425, 19.923], [5.873, 5.523, 19.928], [0.307, 1.588, 19.93], [3.081, 9.453, 19.918], [0.293, 8.957, 20.797], [3.086, 5.031, 20.817], [5.879, 1.095, 20.809], [5.873, 9.947, 20.798], [0.302, 6.014, 20.815], [3.091, 2.085, 20.807], [2.381, 7.486, 21.674], [5.18, 3.557, 21.673], [7.959, 11.428, 21.67], [6.555, 7.482, 21.665], [1.004, 3.561, 21.69], [3.792, 11.43, 21.658], [4.488, 6.015, 22.556], [7.277, 2.083, 22.556], [1.7, 9.952, 22.523], [4.458, 8.947, 22.514], [7.26, 5.021, 22.574], [1.687, 1.089, 22.538], [1.697, 5.534, 23.44], [4.483, 1.587, 23.41], [7.252, 9.444, 23.387], [3.091, 3.57, 23.435], [5.881, 11.43, 23.412], [0.273, 7.473, 23.402]]}, "structure_relaxed_in_r2scan": {"lattice_angstrom": [[8.349, 0.0, 0.0], [0.0, 11.807, 0.0], [-0.825, 1.222, 39.843]], "species": ["Mo", "Mo", "Mo", "Mo", "Mo", "Mo", "Si", "Si", "Si", "Si", "Si", "Si", "Mo", "Mo", "Mo", "Mo", "Mo", "Mo", "Mo", "Mo", "Mo", "Mo", "P", "P", "In", "In", "P", "In", "P", "P", "In", "In", "In", "P", "P", "P", "In", "In", "P", "P", "P", "In", "In", "P", "In", "In", "P", "In", "In", "In", "In", "P", "P", "P", "P", "In", "In", "In", "In", "P", "P", "P", "P", "In", "In", "In", "In", "P", "P", "P", "P", "In", "In", "In", "In", "P", "P", "P", "P", "In", "In", "In", "In", "P", "P", "P", "P", "In", "In", "In", "In", "P", "P", "P", "P", "P", "In", "P", "In", "In", "In", "P", "P", "P", "In", "In", "P", "P", "P", "In", "In", "P", "In", "P", "In", "In", "P", "In", "P", "Mo", "Mo", "Mo", "Mo", "P", "Mo", "Mo", "Mo", "Mo", "Mo", "Mo", "Si", "Si", "Si", "Si", "Si", "Si", "Mo", "Mo", "Mo", "Mo", "Mo", "Mo", "Mo", "Mo", "Mo", "Mo", "Mo", "Mo", "Mo", "Mo", "Mo", "Mo", "Mo", "Mo", "Si", "Si", "Si", "Si", "Si", "Si", "Mo", "Mo", "Mo", "Mo", "Mo", "Mo", "Mo", "Mo", "Mo", "Mo", "Mo", "Mo", "Mo", "Mo", "Mo", "Mo", "Mo", "Mo", "Si", "Si", "Si", "Si", "Si", "Si", "Mo", "Mo", "Mo", "Mo", "Mo", "Mo", "Mo", "Mo", "Mo", "Mo", "Mo", "Mo"], "cartesian_positions_angstrom": [[6.648, 2.775, -15.549], [3.962, 9.75, -15.568], [6.693, 5.785, -15.479], [1.117, 10.675, -15.536], [3.871, 6.738, -15.518], [1.184, 1.88, -15.486], [6.001, 8.216, -14.795], [1.83, 8.246, -14.835], [3.204, 0.395, -14.748], [4.597, 4.289, -14.671], [7.396, 0.329, -14.669], [0.405, 4.307, -14.659], [5.361, 10.697, -13.803], [5.228, 1.699, -13.789], [2.269, 5.913, -13.697], [8.142, 9.571, -13.69], [2.534, 2.988, -13.682], [8.021, 6.845, -13.532], [2.488, 10.141, -13.218], [3.913, 8.135, -13.15], [6.646, 4.192, -13.104], [8.221, 2.205, -13.066], [6.16, 8.791, -12.313], [1.545, 8.042, -12.166], [4.152, 5.408, -11.683], [8.5, 11.535, -11.648], [6.254, 2.187, -11.636], [0.8, 4.675, -11.653], [1.966, 1.75, -11.601], [6.752, 6.07, -11.598], [4.12, 0.121, -11.529], [1.984, 8.838, -9.595], [6.235, 8.907, -9.601], [4.111, 10.374, -9.455], [8.311, 10.406, -9.387], [4.171, 4.406, -9.32], [6.326, 3.058, -9.251], [2.201, 2.79, -9.204], [0.189, 4.324, -9.198], [6.273, 7.442, -7.419], [2.114, 7.458, -7.386], [4.23, 11.719, -7.312], [4.184, 5.957, -7.301], [6.265, 1.449, -7.283], [0.038, 5.988, -7.286], [8.349, 11.804, -7.279], [2.145, 1.34, -7.18], [2.087, 2.952, -5.218], [2.087, 8.855, -5.218], [6.262, 2.952, -5.218], [6.262, 8.855, -5.218], [0.0, 10.331, -5.218], [0.0, 4.428, -5.218], [4.174, 10.331, -5.218], [4.174, 4.428, -5.218], [4.174, 5.904, -3.131], [4.174, 0.0, -3.131], [0.0, 5.904, -3.131], [0.0, 0.0, -3.131], [2.087, 1.476, -3.131], [2.087, 7.38, -3.131], [6.262, 1.476, -3.131], [6.262, 7.38, -3.131], [6.262, 8.855, -1.044], [6.262, 2.952, -1.044], [2.087, 8.855, -1.044], [2.087, 2.952, -1.044], [4.174, 4.428, -1.044], [4.174, 10.331, -1.044], [0.0, 4.428, -1.044], [0.0, 10.331, -1.044], [0.0, 0.0, 1.044], [0.0, 5.904, 1.044], [4.174, 0.0, 1.044], [4.174, 5.904, 1.044], [6.262, 7.38, 1.044], [6.262, 1.476, 1.044], [2.087, 7.38, 1.044], [2.087, 1.476, 1.044], [2.087, 2.952, 3.131], [2.087, 8.855, 3.131], [6.262, 2.952, 3.131], [6.262, 8.855, 3.131], [0.0, 10.331, 3.131], [0.0, 4.428, 3.131], [4.174, 10.331, 3.131], [4.174, 4.428, 3.131], [4.174, 5.904, 5.218], [4.174, 0.0, 5.218], [0.0, 5.904, 5.218], [0.0, 0.0, 5.218], [2.087, 1.476, 5.218], [2.087, 7.38, 5.218], [6.262, 1.476, 5.218], [6.262, 7.38, 5.218], [8.323, 4.312, 7.194], [6.252, 8.961, 7.262], [4.219, 4.343, 7.26], [2.08, 8.934, 7.289], [2.095, 2.929, 7.301], [6.279, 2.845, 7.33], [8.355, 10.401, 7.348], [4.155, 10.441, 7.444], [1.965, 7.198, 9.138], [4.169, 5.963, 9.192], [8.211, 5.788, 9.203], [6.275, 7.419, 9.268], [6.409, 1.466, 9.475], [2.076, 1.643, 9.486], [0.176, 11.714, 9.571], [4.196, 0.167, 9.598], [0.949, 10.128, 11.589], [1.904, 7.444, 11.643], [8.097, 4.847, 11.632], [6.168, 2.822, 11.634], [6.675, 8.198, 11.666], [4.082, 5.283, 11.653], [1.718, 3.007, 11.685], [4.194, 11.642, 12.21], [3.081, 9.557, 13.066], [6.029, 5.282, 13.086], [4.425, 7.296, 13.142], [1.752, 11.782, 13.195], [8.125, 1.447, 13.289], [0.18, 8.95, 13.672], [2.922, 4.866, 13.736], [0.34, 6.094, 13.701], [5.77, 10.082, 13.737], [3.32, 1.972, 13.794], [5.763, 0.958, 13.849], [6.57, 7.459, 14.64], [2.359, 7.489, 14.702], [7.902, 11.342, 14.703], [5.184, 3.553, 14.778], [0.999, 3.624, 14.83], [3.762, 11.387, 14.865], [4.398, 5.959, 15.528], [1.632, 9.918, 15.517], [4.502, 8.942, 15.534], [1.723, 1.156, 15.568], [7.307, 5.062, 15.557], [7.281, 2.07, 15.587], [7.229, 9.421, 16.415], [1.709, 5.547, 16.48], [4.489, 1.583, 16.494], [0.296, 7.485, 16.455], [3.091, 3.55, 16.486], [5.875, 11.412, 16.487], [3.06, 10.925, 17.331], [5.854, 6.986, 17.289], [0.31, 3.06, 17.361], [0.298, 0.11, 17.31], [3.077, 7.986, 17.316], [5.884, 4.048, 17.326], [5.161, 9.444, 18.186], [7.954, 5.522, 18.191], [2.394, 1.584, 18.201], [0.979, 9.456, 18.17], [3.8, 5.526, 18.191], [6.566, 1.592, 18.202], [7.244, 7.962, 19.041], [1.703, 4.056, 19.082], [4.479, 0.104, 19.063], [7.26, 10.932, 19.038], [1.697, 7.003, 19.06], [4.487, 3.07, 19.072], [4.471, 7.482, 19.931], [7.267, 3.551, 19.947], [1.693, 11.422, 19.929], [5.873, 5.52, 19.943], [0.305, 1.585, 19.934], [3.081, 9.452, 19.923], [0.298, 8.969, 20.801], [3.088, 5.031, 20.825], [5.881, 1.104, 20.825], [5.863, 9.944, 20.803], [0.296, 6.01, 20.824], [3.083, 2.078, 20.81], [2.383, 7.48, 21.689], [5.179, 3.554, 21.691], [7.953, 11.43, 21.676], [6.55, 7.484, 21.689], [1.0, 3.556, 21.708], [3.793, 11.422, 21.665], [4.485, 6.019, 22.569], [7.275, 2.076, 22.572], [1.702, 9.951, 22.508], [4.454, 8.953, 22.526], [7.27, 5.025, 22.569], [1.695, 1.091, 22.543], [1.697, 5.538, 23.446], [4.474, 1.583, 23.393], [7.253, 9.444, 23.396], [3.092, 3.572, 23.43], [5.892, 11.429, 23.421], [0.274, 7.476, 23.418]]}}, {"contact_face": "(110)", "contact_strains_percent": [4.7, 4.7], "area_angstrom2": 73.9, "formula": "In39Mo51P43Si16", "electron_barrier_eV": 0.19, "hole_barrier_eV": 1.14, "interface_energy_J_per_m2": 1.38, "rough_electron_barriers_at_the_semiconductors_upper_and_lower_faces_from_the_field_in_its_middle_eV": [0.1, 0.28], "k_mesh": [4, 4, 1], "largest_force_eV_per_angstrom": 0.105, "relaxation_settled": true, "thickest_mixed_layer_angstrom": 0.1, "contact_atoms": 67, "contact_atoms_over_3.6_angstrom_from_the_semiconductors": 43, "structure_from_the_learned_potential": {"lattice_angstrom": [[4.174, 5.904, 0.0], [-8.349, 5.904, 0.0], [1.634, 0.899, 41.976]], "species": ["Si", "Si", "Si", "Si", "Mo", "Mo", "Mo", "Mo", "Mo", "Mo", "Mo", "Mo", "Mo", "Mo", "P", "P", "In", "P", "In", "P", "In", "In", "P", "In", "P", "In", "P", "P", "In", "P", "P", "In", "In", "P", "In", "P", "In", "In", "P", "In", "In", "In", "P", "P", "P", "In", "In", "In", "P", "P", "P", "In", "In", "In", "P", "P", "P", "In", "In", "In", "P", "P", "P", "In", "In", "In", "P", "P", "P", "In", "In", "In", "P", "P", "P", "In", "In", "In", "P", "P", "P", "P", "P", "In", "P", "In", "In", "In", "In", "In", "P", "P", "P", "P", "P", "Mo", "P", "Mo", "Mo", "Mo", "Mo", "Si", "Si", "Si", "Si", "Mo", "Mo", "Mo", "Mo", "Mo", "Mo", "Mo", "Mo", "Mo", "Mo", "Mo", "Mo", "Si", "Si", "Si", "Si", "Mo", "Mo", "Mo", "Mo", "Mo", "Mo", "Mo", "Mo", "Mo", "Mo", "Mo", "Mo", "Si", "Si", "Si", "Si", "Mo", "Mo", "Mo", "Mo", "Mo", "Mo", "Mo", "Mo", "Mo", "Mo", "Mo", "Mo"], "cartesian_positions_angstrom": [[-5.93, 5.746, -17.138], [-1.754, 7.247, -17.079], [-1.803, 2.849, -17.045], [2.321, 4.332, -17.062], [-0.341, 0.541, -16.343], [-3.26, 9.576, -16.251], [-4.387, 3.453, -16.082], [0.851, 6.657, -16.068], [-6.007, 7.955, -15.619], [-3.868, 6.587, -15.571], [-1.802, 5.058, -15.418], [0.263, 3.467, -15.449], [-6.344, 5.316, -14.67], [2.897, 4.844, -14.5], [0.401, 1.168, -14.194], [-4.142, 8.694, -14.174], [-1.533, 7.782, -14.124], [0.432, 5.406, -13.984], [-2.218, 2.518, -13.978], [-4.004, 4.818, -13.937], [1.866, 3.072, -12.698], [3.867, 5.674, -11.743], [-2.036, 7.418, -11.557], [-4.119, 5.912, -11.509], [-2.073, 1.666, -11.514], [0.081, 6.031, -11.404], [-6.406, 7.047, -11.123], [-4.235, 10.292, -9.466], [-2.09, 8.907, -9.451], [-4.155, 4.448, -9.404], [0.08, 4.437, -9.401], [-2.05, 3.03, -9.386], [-6.249, 8.759, -9.209], [-2.077, 7.411, -7.354], [4.138, 5.856, -7.34], [-2.071, 1.499, -7.333], [0.011, 5.929, -7.301], [-4.141, 5.903, -7.295], [-6.275, 7.284, -7.189], [-2.087, 8.855, -5.218], [-6.262, 8.855, -5.218], [-2.087, 2.952, -5.218], [-4.174, 4.428, -5.218], [-4.174, 10.331, -5.218], [0.0, 4.428, -5.218], [-4.174, 5.904, -3.131], [-4.174, 11.807, -3.131], [0.0, 5.904, -3.131], [-2.087, 7.38, -3.131], [-6.262, 7.38, -3.131], [2.087, 7.38, -3.131], [-2.087, 8.855, -1.044], [-6.262, 8.855, -1.044], [-2.087, 2.952, -1.044], [-4.174, 4.428, -1.044], [-4.174, 10.331, -1.044], [0.0, 4.428, -1.044], [-4.174, 5.904, 1.044], [-8.349, 5.904, 1.044], [0.0, 5.904, 1.044], [-2.087, 7.38, 1.044], [-6.262, 7.38, 1.044], [2.087, 7.38, 1.044], [-2.087, 8.855, 3.131], [-6.262, 8.855, 3.131], [-2.087, 2.952, 3.131], [-4.174, 4.428, 3.131], [-4.174, 10.331, 3.131], [0.0, 4.428, 3.131], [-4.174, 5.904, 5.218], [-8.349, 5.904, 5.218], [0.0, 5.904, 5.218], [-2.087, 7.38, 5.218], [-6.262, 7.38, 5.218], [2.087, 7.38, 5.218], [-2.11, 2.976, 7.242], [-6.235, 8.892, 7.254], [-2.106, 8.845, 7.308], [-0.01, 4.424, 7.324], [-4.196, 4.435, 7.35], [-4.155, 10.376, 7.355], [2.052, 7.324, 9.267], [-6.216, 7.444, 9.341], [-0.056, 5.867, 9.442], [-2.117, 7.367, 9.426], [-8.293, 5.957, 9.47], [-4.198, 5.887, 9.474], [-2.204, 3.062, 11.15], [-6.101, 9.079, 11.304], [-2.189, 8.897, 11.48], [-0.04, 4.34, 11.618], [-4.086, 10.598, 11.699], [-4.277, 4.463, 11.719], [2.21, 6.852, 12.794], [-5.966, 7.293, 13.1], [0.039, 5.924, 13.448], [-2.019, 7.273, 13.593], [-8.066, 6.159, 13.823], [-3.474, 2.963, 13.923], [-0.871, 2.909, 13.941], [-4.786, 5.404, 13.966], [-2.241, 5.063, 14.873], [-2.327, 9.748, 14.91], [-6.636, 8.277, 15.001], [1.938, 6.65, 15.062], [-3.783, 7.28, 15.495], [0.287, 4.493, 15.619], [-4.751, 10.503, 15.666], [-0.64, 7.526, 15.696], [-4.352, 4.424, 16.506], [-6.411, 5.964, 16.505], [-2.249, 2.962, 16.549], [-0.172, 1.526, 16.549], [-2.79, 8.854, 17.284], [1.383, 5.901, 17.408], [-5.846, 8.92, 17.312], [-1.726, 5.952, 17.317], [-4.324, 11.111, 18.17], [-0.162, 8.141, 18.219], [-4.325, 6.688, 18.106], [-0.154, 3.728, 18.188], [-5.912, 4.463, 18.985], [-1.722, 1.503, 19.056], [-6.928, 7.432, 19.001], [-2.763, 4.478, 19.027], [-4.333, 8.891, 19.835], [-0.165, 5.936, 19.884], [-2.252, 7.414, 19.845], [1.929, 4.461, 19.866], [-4.854, 5.933, 20.672], [-0.68, 3.001, 20.718], [-7.984, 5.952, 20.686], [-3.804, 2.989, 20.718], [-6.427, 8.153, 21.519], [-2.242, 5.206, 21.556], [-2.232, 9.641, 21.507], [1.918, 6.679, 21.576], [-3.796, 7.435, 22.353], [0.372, 4.487, 22.413], [-4.86, 10.381, 22.372], [-0.684, 7.405, 22.401], [-6.422, 5.937, 23.196], [-2.243, 2.989, 23.253], [-4.313, 4.467, 23.231], [-0.182, 1.508, 23.23], [-2.755, 8.937, 23.996], [1.421, 5.989, 24.128], [-5.923, 8.879, 24.006], [-1.726, 5.895, 24.1]]}, "structure_relaxed_in_r2scan": {"lattice_angstrom": [[4.174, 5.904, 0.0], [-8.349, 5.904, 0.0], [1.659, 0.895, 41.938]], "species": ["Si", "Si", "Si", "Si", "Mo", "Mo", "Mo", "Mo", "Mo", "Mo", "Mo", "Mo", "Mo", "Mo", "P", "P", "In", "P", "In", "P", "In", "In", "P", "In", "P", "In", "P", "P", "In", "P", "P", "In", "In", "P", "In", "P", "In", "In", "P", "In", "In", "In", "P", "P", "P", "In", "In", "In", "P", "P", "P", "In", "In", "In", "P", "P", "P", "In", "In", "In", "P", "P", "P", "In", "In", "In", "P", "P", "P", "In", "In", "In", "P", "P", "P", "In", "In", "In", "P", "P", "P", "P", "P", "In", "P", "In", "In", "In", "In", "In", "P", "P", "P", "P", "P", "Mo", "P", "Mo", "Mo", "Mo", "Mo", "Si", "Si", "Si", "Si", "Mo", "Mo", "Mo", "Mo", "Mo", "Mo", "Mo", "Mo", "Mo", "Mo", "Mo", "Mo", "Si", "Si", "Si", "Si", "Mo", "Mo", "Mo", "Mo", "Mo", "Mo", "Mo", "Mo", "Mo", "Mo", "Mo", "Mo", "Si", "Si", "Si", "Si", "Mo", "Mo", "Mo", "Mo", "Mo", "Mo", "Mo", "Mo", "Mo", "Mo", "Mo", "Mo"], "cartesian_positions_angstrom": [[-6.023, 5.806, -17.14], [-1.8, 7.314, -17.07], [-1.883, 2.848, -17.048], [2.337, 4.362, -17.095], [-0.438, 0.613, -16.28], [-3.276, 9.604, -16.224], [-4.451, 3.525, -16.076], [0.836, 6.6, -16.063], [-6.001, 8.05, -15.653], [-3.925, 6.594, -15.558], [-1.882, 5.069, -15.434], [0.221, 3.554, -15.514], [-6.382, 5.362, -14.684], [2.777, 4.804, -14.523], [0.465, 1.331, -14.191], [-4.117, 8.713, -14.112], [-1.548, 7.757, -14.137], [0.312, 5.42, -13.946], [-2.196, 2.49, -14.051], [-4.033, 4.781, -13.904], [1.961, 3.066, -12.615], [3.869, 5.692, -11.803], [-2.022, 7.414, -11.571], [-4.081, 5.897, -11.5], [-2.072, 1.68, -11.563], [0.09, 6.05, -11.362], [-6.372, 7.009, -11.101], [-4.228, 10.297, -9.482], [-2.092, 8.9, -9.466], [-4.142, 4.429, -9.403], [0.095, 4.404, -9.404], [-2.043, 3.002, -9.404], [-6.213, 8.732, -9.204], [-2.071, 7.409, -7.352], [4.144, 5.838, -7.362], [-2.062, 1.49, -7.328], [0.018, 5.918, -7.322], [-4.136, 5.896, -7.312], [-6.274, 7.277, -7.174], [-2.087, 8.855, -5.218], [-6.262, 8.855, -5.218], [-2.087, 2.952, -5.218], [-4.174, 4.428, -5.218], [-4.174, 10.331, -5.218], [0.0, 4.428, -5.218], [-4.174, 5.904, -3.131], [-4.174, 11.807, -3.131], [0.0, 5.904, -3.131], [-2.087, 7.38, -3.131], [-6.262, 7.38, -3.131], [2.087, 7.38, -3.131], [-2.087, 8.855, -1.044], [-6.262, 8.855, -1.044], [-2.087, 2.952, -1.044], [-4.174, 4.428, -1.044], [-4.174, 10.331, -1.044], [0.0, 4.428, -1.044], [-4.174, 5.904, 1.044], [-8.349, 5.904, 1.044], [0.0, 5.904, 1.044], [-2.087, 7.38, 1.044], [-6.262, 7.38, 1.044], [2.087, 7.38, 1.044], [-2.087, 8.855, 3.131], [-6.262, 8.855, 3.131], [-2.087, 2.952, 3.131], [-4.174, 4.428, 3.131], [-4.174, 10.331, 3.131], [0.0, 4.428, 3.131], [-4.174, 5.904, 5.218], [-8.349, 5.904, 5.218], [0.0, 5.904, 5.218], [-2.087, 7.38, 5.218], [-6.262, 7.38, 5.218], [2.087, 7.38, 5.218], [-2.089, 2.956, 7.268], [-6.216, 8.876, 7.277], [-2.092, 8.829, 7.325], [0.009, 4.411, 7.312], [-4.18, 4.415, 7.331], [-4.139, 10.371, 7.356], [2.096, 7.322, 9.3], [-6.177, 7.426, 9.363], [0.002, 5.843, 9.442], [-2.078, 7.328, 9.419], [-8.256, 5.94, 9.493], [-4.162, 5.855, 9.456], [-2.132, 3.032, 11.216], [-6.039, 9.039, 11.337], [-2.154, 8.882, 11.452], [0.042, 4.332, 11.595], [-4.042, 10.586, 11.722], [-4.246, 4.445, 11.687], [2.285, 6.772, 12.826], [-5.773, 7.385, 13.258], [0.067, 5.86, 13.479], [-1.921, 7.272, 13.582], [-8.021, 6.159, 13.848], [-3.456, 2.959, 13.915], [-0.881, 2.999, 13.945], [-4.79, 5.333, 13.951], [-2.296, 5.113, 14.884], [-2.377, 9.77, 14.895], [-6.658, 8.363, 15.026], [1.865, 6.736, 15.1], [-3.841, 7.304, 15.354], [0.22, 4.53, 15.677], [-4.757, 10.62, 15.618], [-0.68, 7.603, 15.712], [-4.391, 4.452, 16.512], [-6.428, 6.01, 16.491], [-2.262, 3.028, 16.589], [-0.192, 1.589, 16.565], [-2.836, 8.88, 17.255], [1.381, 5.939, 17.434], [-5.856, 8.97, 17.329], [-1.763, 5.993, 17.325], [-4.326, 11.147, 18.152], [-0.196, 8.183, 18.235], [-4.348, 6.727, 18.067], [-0.173, 3.763, 18.207], [-5.964, 4.467, 18.983], [-1.743, 1.546, 19.056], [-6.945, 7.477, 18.99], [-2.797, 4.532, 19.017], [-4.365, 8.918, 19.83], [-0.201, 5.965, 19.869], [-2.286, 7.451, 19.832], [1.904, 4.501, 19.856], [-4.874, 5.968, 20.655], [-0.682, 3.051, 20.715], [-8.009, 5.956, 20.665], [-3.831, 3.012, 20.719], [-6.459, 8.169, 21.49], [-2.271, 5.235, 21.534], [-2.257, 9.667, 21.497], [1.883, 6.706, 21.545], [-3.826, 7.471, 22.322], [0.339, 4.512, 22.402], [-4.897, 10.406, 22.348], [-0.721, 7.439, 22.374], [-6.454, 5.968, 23.163], [-2.275, 3.017, 23.237], [-4.337, 4.504, 23.19], [-0.208, 1.536, 23.181], [-2.75, 8.948, 23.984], [1.408, 6.03, 24.093], [-5.978, 8.897, 23.968], [-1.774, 5.908, 24.066]]}}], "notes_on_the_results": {"notes": ["in cell 2 the two interfaces together are rich in the semiconductor's anions, as the search could choose among a face's endings and add atoms; a real contact with fewer to draw on could have another barrier", "the search could add or remove atoms at the chemical potentials given, as if from a reservoir, and the interface energy includes what that gained; had the two crystals been their only source, with pure elements left over, the same cells would give 1.63 J/m², or less if those elements reacted in turn"]}, "run_times": ["structure search with the learned potential PET-MAD, 2 runs (149 to 196 atoms): 1,194 to 1,485 s each on 16 vCPUs (AMD EPYC).", "r²SCAN relaxation in our DFT code, 2 runs (149 to 196 atoms): 306 to 654 s each on 16 vCPUs (AMD EPYC, Intel Xeon).", "r²SCAN single point in our DFT code (196 atoms): 279 s on 60 vCPUs (AMD EPYC).", "r²SCAN single point in our DFT code (149 atoms): 529 s on 16 vCPUs (Intel Xeon)."]}